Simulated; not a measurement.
{"formula": "La4SnBiN", "space_group": "Cmcm", "property": "relaxed structure and formation energy", "method": {"name": "r²SCAN+rVV10", "program": "dft", "known_error": "On compounds with a large volume per atom in our tests, it missed measured formation enthalpies by 0.06 eV per atom and volumes by 1.7% on average. Its competing phases and elements may have used any of our builds. Put on one zero, their energies agreed within 0.13 meV per atom in nine of ten, but about one magnetic run in fifty ended in another state."}, "notes": ["The values with spin–orbit coupling rest on a further run, with no atom moved and the spins started along c. All the others leave it out.", "The hull is built from a list of measured and predicted phases of these elements, in the same method. Most of those were relaxed by a learned potential and then loosely by DFT, which in a few left the potential's cell as it was.", "Without spin–orbit coupling, which lowers free atoms of Tl, Pb, Bi and Po, the cohesive energy is too high.", "The states at the Fermi level are averaged over about 0.1 eV.", "A label such as La1 counts that element's sites, in the structure's order.", "Our list of phases has no other structure of this formula, so none was compared.", "r²SCAN+rVV10 can give a metal moments that are too large, or that the real one lacks, and can choose the wrong order."], "values": {"formation_energy_eV_per_atom": -1.156, "energy_above_hull_meV_per_atom": 63, "cohesive_energy_eV_per_atom": 5.12, "band_gap_eV": 0.0, "states_at_fermi_level_per_eV_per_atom": 0.49, "unenhanced_sommerfeld_coefficient_mJ_per_K2_per_mol_of_atoms": 1.16, "density_g_per_cm3": 7.05, "volume_Å3_per_atom": 30.18, "magnetic_order": "ferromagnetic", "kind_of_order_is_decided_in_this_method": true, "net_moment_μB_per_formula_unit": 1.32, "formation_energy_with_spin_orbit_eV_per_atom": -1.151, "band_gap_with_spin_orbit_eV": 0.0, "states_at_fermi_level_with_spin_orbit_per_eV_per_atom": 0.49, "dimensions_of_bonding": 3, "is_polar": false, "nearest_neighbours_Å": {"La–N": 2.4, "La–Sn": 3.26, "La–Bi": 3.46}, "neighbours": {"La1": "3 Sn (1 at 3.26 and 2 at 3.51 Å), 2 Bi at 3.51 Å and 4 La at 4.02 Å", "La2": "1 N at 2.40 Å, 3 Bi at 3.46 Å, 2 Sn at 3.48 Å and 4 La at 3.81 Å", "La3": "2 N at 2.49 Å (180° apart), 8 La at 3.43 to 4.02 Å, 2 Sn at 3.47 Å and 2 Bi at 3.50 Å", "Sn": "9 La at 3.26 to 3.51 Å", "Bi": "9 La (3 at 3.46, 4 at 3.50 and 2 at 3.51 Å)", "N": "5 La (1 at 2.40 and 4 at 2.49 Å) [NLa₅ square pyramid]"}, "lowest_mixture_of_other_formulas": [{"formula": "La3SnN", "space_group": "Pm-3m", "share_of_atoms": 0.714, "formation_energy_eV_per_atom": -1.186, "structure_is_from": "the Materials Project"}, {"formula": "LaBi", "space_group": "Fm-3m", "share_of_atoms": 0.286, "formation_energy_eV_per_atom": -1.305, "structure_is_from": "the Materials Project"}], "energy_above_that_mixture_meV_per_atom": 63}, "structure": {"cell": {"a": 6.897, "b": 17.839, "c": 6.869}, "sites": [["La", "4c", 0, 0.0709, 0.25], ["La", "4c", 0, 0.4145, 0.25], ["La", "8d", 0.25, 0.25, 0], ["Sn", "4c", 0, 0.8884, 0.25], ["Bi", "4c", 0, 0.6087, 0.25], ["N", "4c", 0, 0.2798, 0.25]], "relaxed_in": "r²SCAN+rVV10", "before_relaxation": {"source": "a calculated one from the Alexandria database", "space_group": "Cmcm", "cell": {"a": 6.918, "b": 18.001, "c": 6.896}, "sites": [["La", "4c", 0, 0.0703, 0.25], ["La", "4c", 0, 0.4133, 0.25], ["La", "8d", 0.25, 0.25, 0], ["Sn", "4c", 0, 0.8886, 0.25], ["Bi", "4c", 0, 0.6084, 0.25], ["N", "4c", 0, 0.2814, 0.25]]}}, "notes_on_the_results": {"notes": ["DFT reaches this structure both by itself and after a learned potential has taken the relaxation's first steps. No distortion of lower symmetry was looked for, except any that an order of spins or orbitals brings, so the crystal may be unstable against one.", "The formation energy is relative to double hcp La, grey Sn, rhombohedral Bi and N₂ molecules."]}, "run_times": {"relaxation_and_ground_state": ["The learned potential PET-MAD, first guess at the structure, which DFT may not use (14 atoms): 16 s on 4 vCPUs (AMD EPYC).", "r²SCAN+rVV10 single point, 2 runs (14 atoms, 24 k-points, spin-polarised): 40 to 44 s each on 4 vCPUs (Intel Xeon).", "r²SCAN+rVV10 single point, 15 runs: from 8 s (14 atoms, 120 k-points, light settings) to 88 s (56 atoms, 36 k-points, spin-polarised, light settings) on 16 vCPUs, summing to 8.1 min.", "r²SCAN+rVV10 relaxation, 3 runs (spin-polarised): from 12 s (14 atoms, 36 k-points, 4 steps) to 50 s (14 atoms, 120 k-points, 6 steps) on 16 vCPUs, summing to 1.7 min.", "r²SCAN+rVV10 single point with band energies (14 atoms, 200 k-points, bands at 110 k-points, spin-polarised): 44 s on 16 vCPUs (AMD EPYC).", "r²SCAN+rVV10 single point with density of states (14 atoms, 75 k-points, 600-point k-mesh for the density of states, spin-polarised): 26 s on 16 vCPUs (AMD EPYC).", "r²SCAN+rVV10+SOC single point with density of states (14 atoms, 75 k-points, 600-point k-mesh for the density of states): 2.3 min on 16 vCPUs (AMD EPYC).", "Together these used 3.7 vCPU-hours."]}}